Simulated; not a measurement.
{"formula": "La2Ti2O7", "space_group": "Cmc2_1", "property": "surface energy and band edges", "of": {"face": "(1 0 0)", "termination": "La2Ti2O7, with La2Ti2O7 at 1.95 Å beneath it as cut"}, "method": {"name": "r²SCAN on a slab, with HSE06 for the band edges that are marked so", "program": "dft", "known_error": "In our tests on ten faces, ionisation energies were on average 0.4 eV off in HSE06 and 0.8 in r²SCAN, and up to 1.1 and 1.7 too low (MgO), and seven faces' affinities 0.3 and 0.4 eV off on average, and up to 0.9 and 1.2; the surface energy is untested."}, "notes": ["The band edges are the crystal's own, and leave out the face's states in the gap.", "The cut breaks 19.6 La–O (2.42 to 3.09 Å) and 5.6 Ti–O (1.98 Å) bonds per nm², for the two new faces together.", "The slab is bare and stoichiometric. A learned potential (PET-OMat) chose its cut and starting positions, from which r²SCAN relaxed it, with its middle held. A reconstruction may have been missed.", "The remaining notes are on the crystal's structure and ground state.", "A real form can lie above another if it is made at high pressure or temperature. DFT can also misrank two forms, as r²SCAN puts rutile above anatase, and hcp Co above bcc.", "In a wide-gap oxide of Ti, V, Nb, Ta, Mo or W, the gap in r²SCAN is typically 0 to 15% below the measured edge of absorption, by our tests."], "caution": "Some of these results are doubtful; see the notes after them.", "values": {"surface_energy_J_per_m2": 1.19, "ionisation_energy_eV": 5.5, "electron_affinity_eV": 2.21, "ionisation_energy_hse06_eV": 6.13, "electron_affinity_hse06_eV": 1.69, "gap_at_face_eV": 3.0, "filled_surface_states_above_valence_top_eV": 0.29, "tensile_surface_stress_averaged_over_directions_N_per_m": 1.1, "outer_atoms_move_out_from_slab_middle_A": {"O": {"least": -0.44, "greatest": 0.29}, "La": -0.14, "Ti": -0.17}}, "structure": {"cell": {"a": 3.908, "b": 25.593, "c": 5.582}, "sites": [["La", "4a", 0, 0.0525, 0], ["La", "4a", 0, 0.2022, 0.417], ["Ti", "4a", 0, 0.337, 0.4581], ["Ti", "4a", 0, 0.4392, 0.9973], ["O", "4a", 0, 0.0497, 0.5272], ["O", "4a", 0, 0.1535, 1], ["O", "4a", 0, 0.2805, 0.6734], ["O", "4a", 0, 0.2976, 0.1935], ["O", "4a", 0, 0.383, 0.8091], ["O", "4a", 0, 0.4077, 0.3168], ["O", "4a", 0, 0.4889, 0.7371]], "relaxed_in": "r²SCAN", "starting_structure": "a calculated one from the Materials Project", "slab": {"atoms": 198, "thickness_A": 17.6, "surface_cell": {"a": 5.58, "b": 25.59, "gamma": 90.0}}}, "ground_state": {"method": "r²SCAN", "program": "dft", "energy_above_hull_meV_per_atom": 7, "magnetic_order": "none"}, "notes_on_the_results": {"notes": ["The surface stress isn't converged with thickness: a thinner slab gives 1.4 N/m.", "The remaining notes are on the crystal's structure and ground state.", "The crystal lies 7 meV per atom above another structure of this formula, a measured one (COD 1001022) in space group P2_1."]}, "run_times": {"this_property": ["The learned potential PET-OMat, first guess at the structure, which DFT may not use (22 atoms): 15 s on 4 vCPUs (AMD EPYC).", "The learned potential PET-OMat, screening and relaxations of candidate slabs, 4 runs: from 12 s (at most 128 atoms) to 11 min (at most 128 atoms, 13 faces) on 16 vCPUs (AMD EPYC), summing to 14 min.", "r²SCAN relaxation in a fixed cell, 6 runs (cell with vacuum): from 16 s (22 atoms, 15 k-points, 7 steps) to 4.6 min (198 atoms, 3 k-points, 8 steps) on 16 vCPUs (AMD EPYC), summing to 11 min.", "r²SCAN single point, 5 runs (22 atoms): from 23 s (12 k-points, cell with vacuum) to 38 s (52 k-points) on 4 vCPUs (AMD EPYC), summing to 2.7 min.", "r²SCAN single point, 7 runs (cell with vacuum): from 18 s (66 atoms, 3 k-points) to 2.1 min (198 atoms, 4 k-points) on 16 vCPUs (AMD EPYC), summing to 6.9 min.", "r²SCAN single point with band energies, 3 runs (cell with vacuum): from 48 s (44 atoms, 24 k-points, bands at 33 k-points) to 6.7 min (198 atoms, 4 k-points, bands at 13 k-points) on 16 vCPUs (AMD EPYC), summing to 11 min.", "r²SCAN single point with band energies (22 atoms, 36 k-points, bands at 1 k-point): 18 s on 4 vCPUs (AMD EPYC).", "HSE06 single point with band energies (22 atoms, 36 k-points, bands at 2 k-points): 54 s on 16 vCPUs (AMD EPYC).", "HSE06 single point, 2 runs (cell with vacuum): 2.6 min (22 atoms, 12 k-points) and 61 min (66 atoms, 3 k-points) on 16 vCPUs (AMD EPYC).", "HSE06 single point (132 atoms, 3 k-points, cell with vacuum): 1.9 h on 32 vCPUs (Intel Xeon).", "Together these used 91 vCPU-hours.", "These runs were for 3 cuts of its faces together."]}}